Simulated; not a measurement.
{"formula": "Ba4AgAuO6", "space_group": "Cmcm", "property": "point defect", "of": {"defect": "Au on Ba's site", "site": ["Ba", "8g", 0.1457, 0.9338, 0.25]}, "method": {"name": "HSE06 supercell at one k-point, with the atoms held where r²SCAN left them after a search in PBEsol, and corrected for its size", "program": "VASP 6.6.1, with our DFT code for the band gap and the permittivities, and pydefect 0.10.1 for the correction"}, "notes": ["VASP then ran HSE06 on six of the defect's structures and on the perfect cell, with the atoms held. Those are the states that were stable in r²SCAN or might become so, with any other spin that lay lowest in PBEsol but that neither of the two could hold, and the hybrid hasn't tested any other charge. The valence-band top is the perfect cell's highest level, moved by r²SCAN's step from its k-point to the true top, and the gap of 3.1 eV is HSE06's by our DFT code. These values leave out spin–orbit coupling, which hardly changes the ground state's gap.", "Where Au has a partly filled d or f shell, its levels are less sure, since its structures and spins come from semilocal functionals, and a hybrid too can misplace such a shell.", "Only the nearest neighbours are listed, so longer bonds may be left out.", "The remaining notes are on the crystal's structure and ground state.", "r²SCAN puts Cu's and Ag's filled d levels too high, so such a compound's gap is typically 0.8 to 1.5 eV too narrow, and can close."], "caution": "Some of these results are doubtful; see the notes after them.", "values": {"host_band_gap_eV": 3.06, "stable_charges": [0, -1, -3], "further_charges_may_be_stable": true, "transition_levels": [{"charges": "0/-1", "above_valence_band_eV": 0.58, "below_conduction_band_eV": 2.49}, {"charges": "-1/-3", "above_valence_band_eV": 2.53, "below_conduction_band_eV": 0.53}]}, "structure": {"cell": {"a": 13.258, "b": 5.807, "c": 11.431}, "sites": [["Ag", "4c", 0, 0.4052, 0.25], ["Ba", "8e", 0.3536, 0, 0], ["Ba", "8g", 0.1457, 0.9338, 0.25], ["Au", "4a", 0, 0, 0], ["O", "8e", 0.1538, 0, 0], ["O", "8f", 0, 0.27, 0.6089], ["O", "8g", 0.1598, 0.4022, 0.25]], "relaxed_in": "r²SCAN", "starting_structure": "a measured one from the Crystallography Open Database"}, "ground_state": {"method": "r²SCAN", "program": "our DFT code", "energy_above_hull_meV_per_atom": 0, "magnetic_order": "none"}, "notes_on_the_results": {"notes": ["Charges from +3 to −3 were calculated, in a supercell of 72 atoms whose images lie 10.9 Å apart. There, at one mean-value k-point, away from Γ, VASP relaxed 28 defect structures with PBEsol, and then, with r²SCAN, the best at each charge that the defect held. A relaxation stops, often at its first step in the second functional, once it is predicted to gain under 4 meV more in the first or 8 meV in the second, and that gain is counted. One that runs out of steps may have up to 50 meV left. The size correction (after Kumagai and Oba) uses a static permittivity of 12 to 20 by axis. Of two sites it is on the one that is lowest at a charge of +1, by 0.39 eV in PBEsol. Its other charges were started only there, and on another site its levels may differ.", "As the Fermi level rises through the gap, the defect's charge goes from 0 to −1, then −3. (0/−1) lies 0.58 eV above the valence-band top and 2.49 eV below the conduction-band bottom. (−1/−3) lies 2.53 eV above the valence-band top and 0.53 eV below the conduction-band bottom. It takes more than one electron at once, but there the charge −2 lies 0.02 eV higher, so near that a negative U isn't shown. No positive state was found to be stable in the gap (though the crossing (+1/0) lies only 0.24 eV inside the valence band).", "Counting from the valence-band top, the study from r²SCAN's energies, in the same gap, has (+1/0) at 0.32 eV; (0/−1) at 0.81 eV; (−1/−3) at 2.49 eV.", "At a charge of 0, with one unpaired electron and 75% of the atoms' spin on one Ag, one Au and two O, it has 3 O at 2.05 to 2.78 Å, where Ba had 7 O at 2.58 to 3.09 Å (of which 4 O are now 3.34 to 4.07 Å away), and lies 1.0 Å off the site. At a charge of −1, it has 3 O at 2.07 to 2.85 Å, where Ba had 7 O at 2.58 to 3.09 Å (of which 4 O are now 3.34 to 4.01 Å away), and lies 0.9 Å off the site. At a charge of −3, it has 1 Ag at 2.77 Å, 6 O at 2.94 to 3.29 Å, 2 Au at 3.47 to 3.50 Å and 6 Ba at 3.54 to 3.85 Å, where Ba had 7 O at 2.58 to 3.09 Å, 2 Au at 3.47 Å and 3 Ba at 4.00 Å (of which 1 O is now 3.88 Å away), and lies 0.6 Å off the site, and one O atom has moved 0.8 Å away from the defect's site.", "In the study in r²SCAN, the last electron at a charge of −3 is bound hardly more deeply, if at all, than one that traps itself in the perfect crystal, which gains 0.78 eV with its self-interaction avoided. So it may belong or pass to the host, and that charge may not be stable. HSE06 often makes so wide a gap too narrow, by a few tenths of an eV or, in the widest, by over 2 eV, so levels may lie further from one edge or both than is given, and one just inside the true gap may be missed."], "on_the_method": {"known_error": "This sort of defect wasn't checked systematically, but donors' levels deeper than 0.1 eV were 0.3 eV from measured ones on average, and anion vacancies' 0.5 eV."}}, "run_times": {"this_property": ["Our DFT code, r²SCAN single point (24 atoms, 24 k-points): 23 s on 4 vCPUs (AMD EPYC).", "Our DFT code, HSE06 single point with band energies (24 atoms, 24 k-points, bands at 5 k-points): 4.9 min on 16 vCPUs (AMD EPYC).", "Our DFT code, r²SCAN single point with band energies (24 atoms, 75 k-points, bands at 4 k-points): 11 s on 16 vCPUs (AMD EPYC).", "Our DFT code, r²SCAN DFPT Γ-point phonons, permittivity and Born charges with their ground state (24 atoms, 40 k-points, further k-points of its own for the field's response): 8.4 min on 16 vCPUs (Intel Xeon).", "pydefect, finite-size charge corrections, 41 runs: 2 to 8 s each on 4 vCPUs (AMD EPYC), summing to 2.0 min.", "Its runs, timed or not, include those on the perfect crystal, and the semilocal search for the defect's structures."]}}